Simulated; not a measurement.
{"formula": "Ti3Ta", "space_group": "Imm2", "property": "magnetic ordering temperature, exchange couplings and magnons", "method": {"name": "r²SCAN linear response, with a classical Monte Carlo", "program": "The DFT code and UppASD 6.0.2"}, "notes": ["The spins are turned slightly, with all the electrons free to relax, and the energy is mapped on E = −Σ J e·e over pairs of unit vectors, so a positive J favours parallel spins.", "The model leaves out anisotropy, which can hold a collinear order against a small gain.", "The Curie–Weiss temperature is much rougher than an ordering temperature, and can have the wrong sign where couplings compete.", "A coupling's neighbours are the number of such pairs that an atom of its first site has, on average.", "An element's sites are numbered as they come in the structure.", "The values leave out spin–orbit coupling."], "caution": "Some of these results are doubtful; see the notes after them.", "values": {"neel_temperature_K": null, "mean_field_temperature_K": null, "curie_weiss_temperature_K": -77, "model_keeps_the_order": false, "magnon_bandwidth_meV": null, "mean_spins_with_what_they_induce_μB": {"Ti1": 0.41, "Ti2": 0.44}, "chief_couplings": [{"pair": "Ti1–Ti2", "distance_Å": 2.78, "neighbours": 2, "spins": "parallel", "J_meV": -1.75}, {"pair": "Ti1–Ti2", "distance_Å": 2.99, "neighbours": 4, "spins": "opposed", "J_meV": -5.38}, {"pair": "Ti1–Ti2", "distance_Å": 3.94, "neighbours": 4, "spins": "parallel", "J_meV": -1.56}, {"pair": "Ti1–Ti1", "distance_Å": 2.79, "neighbours": 2, "spins": "parallel", "J_meV": 4.33}, {"pair": "Ti2–Ti2", "distance_Å": 2.79, "neighbours": 2, "spins": "parallel", "J_meV": 3.87}, {"pair": "Ti2–Ti2", "distance_Å": 3.01, "neighbours": 4, "spins": "opposed", "J_meV": -5.74}, {"pair": "Ti2–Ti2", "distance_Å": 4.73, "neighbours": 2, "spins": "parallel", "J_meV": 2.44}]}, "structure": {"cell": {"a": 2.787, "b": 9.458, "c": 5.329}, "sites": [["Ti", "2a", 0, 0, 0], ["Ti", "4d", 0, 0.2499, 0.2754], ["Ta", "2b", 0, 0.5, 0.0085]], "relaxed_in": "r²SCAN", "starting_structure": "a calculated one from the Alexandria database"}, "ground_state": {"method": "r²SCAN", "program": "dft", "energy_above_hull_meV_per_atom": 77, "magnetic_order": "antiferromagnetic", "kind_of_order_is_decided_in_this_method": false}, "notes_on_the_results": {"notes": ["The state that began with all its spins parallel has lost its moments, and lies 3.7 meV per spin above this order in r²SCAN, which is far less than parallel spins do in the model. So its spins don't follow the model, and none of these values can be relied on.", "In this calculation it is a metal.", "All of one atom's couplings add up to: Ti1 +31.5, Ti2 +38.1 meV. In such a sum each counts as positive where it favours this order. The model fades them out between 12 and 24 Å, and each sum is of the faded ones, though the chief couplings are given whole. Couplings that aren't listed change these sums markedly. In the model, parallel spins lie 28 meV per spin above this order, with the structure held.", "Cooled in UppASD, the model ends in a spiral or canted state, 0.52 meV per spin below this order. That gain is 2.8% of the cooled state's energy. In that state the Ti2–Ti2 pairs at 3.01 Å that are opposed in this order have a mean cosine of −0.81, and the Ti1–Ti2 pairs at 3.94 Å that are parallel in this order have a mean cosine of +0.41.", "In a classical Monte Carlo (UppASD) the cooled state orders at 92 K, against 145 K in mean field. Since that state isn't the collinear order that was calculated, neither of its temperatures is given as a value. Couplings from small turns may not hold so far from the calculated order, so they suggest only that turning some spins would lower it. Moments this small change their size as they turn, which the model leaves out, so the temperatures may be wrong by a factor of two or more.", "The response is on a k-mesh of 648 points, with a smearing of 0.1 eV.", "A metal's distant couplings converge slowly. In our test on 142 metals of up to 16 atoms, by the force theorem, a k-mesh 1.5 times as fine, with the couplings faded out by 36 Å, changed the mean-field temperature by a median 1%. It changed those stiffnesses and magnon speeds that we would give as values by a median 3%, and one in ten by over 14%, and it reversed the order's stability against small turns in 9 of the metals.", "The remaining notes are on the crystal's structure and ground state.", "The magnetic order is undecided, since the lowest states are too close to rank with confidence. DFT often gives a metal weak moments that the real one lacks, so this one's may not be real."]}, "run_times": {"this_property": ["r²SCAN single point (8 atoms, 112 k-points, spin-polarised, light settings): 9 s on 4 vCPUs (AMD EPYC).", "r²SCAN single point with exchange couplings (8 atoms, 648 k-points, spin-polarised): 36 min on 16 vCPUs (Intel Xeon).", "UppASD, classical Heisenberg Monte Carlo temperature scan with the model's ground state (6 spins and 7,328 couplings per cell, supercells of some thousands of spins): 13 min on 4 vCPUs (AMD EPYC).", "Together these used 10 vCPU-hours."]}}